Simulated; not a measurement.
{"material": "amorphous Si₀.₉Zn₀.₁O₁.₉ on InGaP₂", "family": "amorphous insulators on silicon, germanium and other cubic channels", "design": {"channel": "InGaP2", "host": "Si", "guest": "Zn", "share": 0.1, "nitrogen": 0}, "what": "one periodic stack of amorphous Si₀.₉Zn₀.₁O₁.₉ and InGaP₂(001), with two interfaces", "formula": "Ga24In24Zn5O109P40Si46", "method": "A stack is periodic, with two abrupt interfaces on InGaP₂(001), and has no native oxide, interlayer, hydrogen or fixed charge. Both of the channel's faces end in Ga and In. The insulator has just enough extra anions to take the electrons of the faces' cut bonds. The channel is an unstrained, ordered cell of eight atoms, and not a random alloy. The insulator was melted and quenched between the faces by the learned potential PET-MAD, with every mass set to 25 u, under restraints that keep the channel whole, its back bonds free of anions, the anions apart and the film unpolarised. Then r²SCAN relaxed it for up to about eight steps at one k-point, with the channel's inner planes held, and lined up the two sides by the potentials at their atoms. The insulator's edges are medians over 6 cells of the glass alone, which PET-MAD quenched and r²SCAN relaxed. They are from PBE0 with 1/ε∞ of exact exchange, in one snapshot of PET-MAD's zero-point and 300 K vibrations. The channel's edges are HSE06's at r²SCAN's lattice, with the valence edge raised as spin–orbit coupling raises r²SCAN's. The code is our DFT code, but for the channel's lattice and spin–orbit shift and the glass's ε∞, which are VASP's.", "check_against_measurements": {"summary": "This method failed its check, against internal photoemission from one group on 12 channels and photoemission from seven groups on silicon. Between channels, a change in the insulator's conduction edge over the channel's valence edge was 0.68 eV off (root mean square), where 0.5 was allowed and predicting no change gives 0.70. A change of insulator was 0.69 eV off for electrons, against 0.64, and 0.87 for holes, against 0.92. Without silica, both were about twice as far off as predicting no change. Against internal photoemission, the conduction edges of insulators other than silica lay 0.5 eV too low on silicon, on average, and 0.5 eV too high on germanium. Barriers for holes were 0.7 eV too high on average, and Al₂O₃'s and HfO₂'s on silicon 0.9 to 2.3 eV too high. Nine of the alloy channels weren't compared, SiGe among them. The channel's gap, which the barrier for electrons subtracts, is unchecked, as are the density, the permittivity and the bonds.", "properties": {}}, "caveats": ["The potential feels no long-range field, and it sets where the ions near the interface end up, and so the interface's dipole. Melting eight pairs again in r²SCAN moved their mean barriers by up to 0.7 eV, and the standard errors leave that out.", "A stack has a gap if r²SCAN gives it over 0.3 eV at its one k-point. The others are averaged in, and the mean is unsound if they are the majority.", "By our own rule, a cell is partly crystallised if its cations' strongest Bragg peak is over half a perfect crystal's. Glassy ones have 0.15 to 0.4 of it, and some lie between.", "The hybrid's gaps of these glasses can miss those of real films by about 2 eV either way. Silica's is 9.9 eV against a measured 8.9 (Afanas'ev and Stesmans, 2000)."], "this_stack": {"electron_barrier_ev": 3.11, "hole_barrier_ev": 4.051, "r2scan_gap_at_one_k_point_ev": 2.114}, "mean_of_all_stacks": {"electron_barrier_ev": 3.067, "hole_barrier_ev": 4.094, "percent_with_a_gap": 100.0}, "partly_crystallised": false, "strongest_bragg_peak_of_the_cations": 0.142, "mean_atom_of_the_channel_faces": {"bonds_to_insulator_anions": 2.25, "bonds_to_insulator_cations": 0.25, "bonds_along_the_face": 0.0, "share_with_under_four_bonds": 0.062}, "largest_force_left_ev_angstrom": 0.033, "quench_ps": 13.8, "structure_from_learned_potential": {"lattice_angstrom": [[11.355, 0.0, 0.0], [0.0, 11.355, 0.0], [0.0, 0.0, 33.287]], "sites_fractional": [["Ga", 0.0267, 0.0392, 0.4293], ["In", 0.2698, 0.2205, 0.431], ["Ga", 0.0457, 0.5172, 0.4242], ["In", 0.2735, 0.7869, 0.4234], ["Ga", 0.4988, 0.9947, 0.4145], ["In", 0.7394, 0.2345, 0.4313], ["Ga", 0.4777, 0.4947, 0.4168], ["In", 0.7412, 0.7366, 0.4325], ["P", 0.1292, 0.3633, 0.387], ["P", 0.3892, 0.1259, 0.3762], ["P", 0.108, 0.8827, 0.3851], ["P", 0.3804, 0.6368, 0.3805], ["P", 0.6219, 0.3755, 0.385], ["P", 0.8885, 0.1328, 0.3857], ["P", 0.6245, 0.861, 0.3828], ["P", 0.8987, 0.6333, 0.3865], ["Ga", 0.0028, 0.2561, 0.3423], ["In", 0.2451, 0.9984, 0.3401], ["Ga", 0.0019, 0.7548, 0.3414], ["In", 0.2466, 0.4966, 0.3413], ["Ga", 0.506, 0.2551, 0.3397], ["In", 0.7568, 0.0016, 0.3422], ["Ga", 0.5028, 0.7495, 0.3388], ["In", 0.7596, 0.5066, 0.3432], ["P", 0.1144, 0.125, 0.2985], ["P", 0.3856, 0.375, 0.2985], ["P", 0.1144, 0.625, 0.2985], ["P", 0.3856, 0.875, 0.2985], ["P", 0.6144, 0.125, 0.2985], ["P", 0.8856, 0.375, 0.2985], ["P", 0.6144, 0.625, 0.2985], ["P", 0.8856, 0.875, 0.2985], ["Ga", 0.0, 0.0, 0.2558], ["In", 0.25, 0.25, 0.2558], ["Ga", 0.0, 0.5, 0.2558], ["In", 0.25, 0.75, 0.2558], ["Ga", 0.5, 0.0, 0.2558], ["In", 0.75, 0.25, 0.2558], ["Ga", 0.5, 0.5, 0.2558], ["In", 0.75, 0.75, 0.2558], ["P", 0.1144, 0.375, 0.2132], ["P", 0.3856, 0.125, 0.2132], ["P", 0.1144, 0.875, 0.2132], ["P", 0.3856, 0.625, 0.2132], ["P", 0.6144, 0.375, 0.2132], ["P", 0.8856, 0.125, 0.2132], ["P", 0.6144, 0.875, 0.2132], ["P", 0.8856, 0.625, 0.2132], ["Ga", 0.0, 0.25, 0.1706], ["In", 0.25, 0.0, 0.1706], ["Ga", 0.0, 0.75, 0.1706], ["In", 0.25, 0.5, 0.1706], ["Ga", 0.5, 0.25, 0.1706], ["In", 0.75, 0.0, 0.1706], ["Ga", 0.5, 0.75, 0.1706], ["In", 0.75, 0.5, 0.1706], ["P", 0.1144, 0.125, 0.1279], ["P", 0.3856, 0.375, 0.1279], ["P", 0.1144, 0.625, 0.1279], ["P", 0.3856, 0.875, 0.1279], ["P", 0.6144, 0.125, 0.1279], ["P", 0.8856, 0.375, 0.1279], ["P", 0.6144, 0.625, 0.1279], ["P", 0.8856, 0.875, 0.1279], ["Ga", 0.9953, 0.0025, 0.0857], ["In", 0.2477, 0.2507, 0.084], ["Ga", 0.0043, 0.4932, 0.0883], ["In", 0.2475, 0.7542, 0.0879], ["Ga", 0.5035, 0.0, 0.0832], ["In", 0.7524, 0.2458, 0.0848], ["Ga", 0.4958, 0.5064, 0.0882], ["In", 0.7406, 0.76, 0.0825], ["P", 0.1108, 0.3797, 0.0406], ["P", 0.3822, 0.1207, 0.0417], ["P", 0.1262, 0.8918, 0.0479], ["P", 0.3795, 0.6262, 0.0472], ["P", 0.6138, 0.3842, 0.0464], ["P", 0.871, 0.112, 0.0398], ["P", 0.6109, 0.8866, 0.033], ["P", 0.8899, 0.6172, 0.05], ["Ga", 0.0079, 0.2301, 0.0058], ["In", 0.2473, 0.0047, 0.9923], ["Ga", 0.016, 0.7467, 0.0175], ["In", 0.2426, 0.5193, 0.0005], ["Ga", 0.4815, 0.2706, 0.009], ["In", 0.7637, 0.9966, 0.9795], ["Ga", 0.46, 0.7665, 0.0022], ["In", 0.7403, 0.5178, 0.0066], ["O", 0.9141, 0.4093, 0.7166], ["O", 0.9369, 0.8508, 0.7371], ["O", 0.1981, 0.8216, 0.4816], ["O", 0.0733, 0.1891, 0.6186], ["Si", 0.0313, 0.0052, 0.8315], ["Si", 0.3355, 0.7714, 0.8671], ["O", 0.7334, 0.0302, 0.8614], ["O", 0.3505, 0.8344, 0.7612], ["Si", 0.0655, 0.2443, 0.8617], ["O", 0.9892, 0.7081, 0.4886], ["O", 0.9394, 0.014, 0.48], ["O", 0.3127, 0.0677, 0.9381], ["O", 0.934, 0.9137, 0.8474], ["O", 0.7812, 0.2501, 0.8974], ["O", 0.186, 0.3079, 0.6804], ["Si", 0.138, 0.6953, 0.4894], ["O", 0.3903, 0.0098, 0.7084], ["O", 0.4577, 0.538, 0.6364], ["Si", 0.7735, 0.6506, 0.8396], ["O", 0.6266, 0.1275, 0.5959], ["O", 0.8994, 0.8292, 0.9885], ["O", 0.1563, 0.0971, 0.4518], ["Si", 0.1278, 0.1854, 0.6641], ["Si", 0.9579, 0.8387, 0.9436], ["O", 0.1736, 0.9431, 0.7264], ["Si", 0.9906, 0.5289, 0.8008], ["O", 0.4159, 0.2151, 0.5754], ["Si", 0.8953, 0.1261, 0.5102], ["O", 0.3776, 0.9017, 0.8516], ["O", 0.0209, 0.1417, 0.693], ["Si", 0.5214, 0.1605, 0.4833], ["O", 0.653, 0.9171, 0.559], ["O", 0.1428, 0.1858, 0.8998], ["O", 0.4422, 0.6928, 0.8855], ["O", 0.7462, 0.637, 0.9638], ["O", 0.8615, 0.466, 0.9326], ["O", 0.5153, 0.4977, 0.7608], ["O", 0.4734, 0.7758, 0.5916], ["O", 0.1864, 0.2702, 0.5552], ["O", 0.7476, 0.6071, 0.8848], ["Zn", 0.3243, 0.972, 0.4945], ["O", 0.7379, 0.855, 0.4837], ["Si", 0.8562, 0.3504, 0.7567], ["O", 0.1269, 0.5071, 0.8146], ["Si", 0.5182, 0.212, 0.6101], ["O", 0.8331, 0.785, 0.5478], ["O", 0.8365, 0.2246, 0.4827], ["O", 0.461, 0.1602, 0.6511], ["O", 0.9024, 0.5671, 0.542], ["O", 0.7073, 0.6071, 0.7367], ["O", 0.2066, 0.3734, 0.7564], ["O", 0.9859, 0.3446, 0.8822], ["Si", 0.3696, 0.0531, 0.6617], ["O", 0.8159, 0.0234, 0.7099], ["O", 0.681, 0.576, 0.8125], ["Si", 0.8836, 0.33, 0.9166], ["O", 0.4736, 0.4826, 0.9195], ["O", 0.175, 0.6445, 0.533], ["O", 0.6698, 0.0763, 0.9354], ["Si", 0.6546, 0.5154, 0.7696], ["O", 0.3084, 0.6159, 0.7576], ["O", 0.3116, 0.4025, 0.5996], ["O", 0.5004, 0.6774, 0.7139], ["O", 0.2297, 0.6112, 0.6111], ["O", 0.301, 0.6166, 0.9458], ["O", 0.5032, 0.5246, 0.4715], ["Si", 0.9019, 0.6775, 0.5725], ["Si", 0.6407, 0.7155, 0.7143], ["O", 0.9874, 0.1332, 0.8475], ["O", 0.0392, 0.9989, 0.7835], ["Si", 0.2989, 0.009, 0.8341], ["O", 0.9304, 0.3979, 0.7954], ["O", 0.3611, 0.3791, 0.9828], ["O", 0.0309, 0.723, 0.5855], ["O", 0.6941, 0.7182, 0.6691], ["Si", 0.3496, 0.5374, 0.6034], ["Si", 0.214, 0.7506, 0.95], ["O", 0.9826, 0.592, 0.757], ["O", 0.1495, 0.2831, 0.8264], ["O", 0.4062, 0.5847, 0.5607], ["Si", 0.2663, 0.733, 0.7805], ["O", 0.9049, 0.6078, 0.6805], ["Zn", 0.913, 0.8599, 0.4976], ["Si", 0.7941, 0.9276, 0.8351], ["Si", 0.6983, 0.8159, 0.529], ["O", 0.5723, 0.1994, 0.8703], ["O", 0.1298, 0.775, 0.7747], ["O", 0.1636, 0.9786, 0.8474], ["O", 0.0085, 0.1563, 0.5377], ["O", 0.3616, 0.38, 0.522], ["O", 0.5408, 0.281, 0.9576], ["O", 0.7749, 0.6139, 0.4759], ["O", 0.2399, 0.8225, 0.5839], ["Si", 0.7843, 0.6164, 0.6549], ["O", 0.1276, 0.6669, 0.9828], ["O", 0.5985, 0.7156, 0.5284], ["O", 0.2859, 0.7087, 0.8274], ["Si", 0.2166, 0.4174, 0.7102], ["Si", 0.6839, 0.1388, 0.8914], ["O", 0.3862, 0.9523, 0.6282], ["O", 0.5929, 0.1094, 0.4435], ["O", 0.3703, 0.3771, 0.4421], ["Si", 0.2874, 0.1613, 0.9048], ["Zn", 0.8767, 0.2908, 0.6256], ["O", 0.349, 0.3914, 0.8218], ["O", 0.6176, 0.5707, 0.5857], ["O", 0.1004, 0.8543, 0.9486], ["Si", 0.5241, 0.6649, 0.5664], ["O", 0.6897, 0.8366, 0.734], ["O", 0.9699, 0.4784, 0.4708], ["Si", 0.1709, 0.7011, 0.5785], ["O", 0.7029, 0.4963, 0.6525], ["Si", 0.2175, 0.3942, 0.805], ["O", 0.8643, 0.2123, 0.7476], ["Si", 0.8789, 0.1506, 0.7032], ["Si", 0.8071, 0.9179, 0.7422], ["Si", 0.4207, 0.5668, 0.7325], ["O", 0.5185, 0.6814, 0.9608], ["O", 0.3494, 0.4729, 0.7037], ["O", 0.8026, 0.0774, 0.5438], ["O", 0.311, 0.0395, 0.7863], ["O", 0.9372, 0.2548, 0.9544], ["Si", 0.9816, 0.5346, 0.7127], ["O", 0.8126, 0.2187, 0.6676], ["Zn", 0.4499, 0.2847, 0.8476], ["Si", 0.6659, 0.0581, 0.5558], ["O", 0.7206, 0.3908, 0.7642], ["Si", 0.3731, 0.8802, 0.5859], ["O", 0.3988, 0.907, 0.4456], ["O", 0.9069, 0.9684, 0.9305], ["O", 0.3496, 0.2916, 0.9084], ["Si", 0.587, 0.4842, 0.6235], ["O", 0.1643, 0.6154, 0.4494], ["O", 0.582, 0.0995, 0.5204], ["O", 0.7474, 0.7913, 0.8378], ["Si", 0.8239, 0.6079, 0.9252], ["O", 0.117, 0.5164, 0.699], ["O", 0.3869, 0.9541, 0.546], ["O", 0.3822, 0.1391, 0.4793], ["O", 0.9238, 0.7144, 0.9205], ["Si", 0.0663, 0.8889, 0.7538], ["O", 0.3142, 0.8273, 0.9779], ["O", 0.5728, 0.3443, 0.6151], ["O", 0.8268, 0.6515, 0.611], ["Si", 0.3189, 0.3126, 0.5623], ["Si", 0.4348, 0.3601, 0.9403], ["O", 0.2344, 0.0942, 0.6608], ["O", 0.552, 0.301, 0.4856], ["Si", 0.9005, 0.5803, 0.4935], ["O", 0.9098, 0.612, 0.8295], ["O", 0.7888, 0.9644, 0.7878], ["Si", 0.0558, 0.2439, 0.573], ["Zn", 0.0202, 0.0948, 0.9348], ["O", 0.1059, 0.1194, 0.9837], ["O", 0.2364, 0.7771, 0.9014], ["Si", 0.4385, 0.62, 0.9274], ["Si", 0.3075, 0.9612, 0.7443], ["O", 0.333, 0.128, 0.8591], ["Si", 0.4461, 0.3999, 0.4842], ["O", 0.9563, 0.3424, 0.5818]]}, "structure_after_r2scan": {"lattice_angstrom": [[11.355, 0.0, 0.0], [0.0, 11.355, 0.0], [0.0, 0.0, 33.287]], "sites_fractional": [["Ga", 0.0193, 0.0386, 0.429], ["In", 0.2647, 0.2167, 0.431], ["Ga", 0.0446, 0.5186, 0.4231], ["In", 0.2696, 0.7846, 0.4234], ["Ga", 0.4954, 0.9913, 0.4142], ["In", 0.7328, 0.2339, 0.4315], ["Ga", 0.4746, 0.492, 0.4185], ["In", 0.739, 0.7329, 0.4321], ["P", 0.1272, 0.3628, 0.3869], ["P", 0.3872, 0.1248, 0.3763], ["P", 0.1044, 0.8822, 0.3856], ["P", 0.3811, 0.6357, 0.3813], ["P", 0.6187, 0.3753, 0.3855], ["P", 0.884, 0.1351, 0.3855], ["P", 0.6233, 0.8594, 0.3828], ["P", 0.8983, 0.6353, 0.386], ["Ga", 0.002, 0.2555, 0.342], ["In", 0.2434, 0.997, 0.3404], ["Ga", 0.0021, 0.7548, 0.3408], ["In", 0.2468, 0.4962, 0.3416], ["Ga", 0.5046, 0.2541, 0.3398], ["In", 0.7556, 0.001, 0.3423], ["Ga", 0.5019, 0.7486, 0.3388], ["In", 0.7582, 0.5057, 0.3435], ["P", 0.1144, 0.125, 0.2985], ["P", 0.3856, 0.375, 0.2985], ["P", 0.1144, 0.625, 0.2985], ["P", 0.3856, 0.875, 0.2985], ["P", 0.6144, 0.125, 0.2985], ["P", 0.8856, 0.375, 0.2985], ["P", 0.6144, 0.625, 0.2985], ["P", 0.8856, 0.875, 0.2985], ["Ga", 0.0, 0.0, 0.2558], ["In", 0.25, 0.25, 0.2558], ["Ga", 0.0, 0.5, 0.2558], ["In", 0.25, 0.75, 0.2558], ["Ga", 0.5, 0.0, 0.2558], ["In", 0.75, 0.25, 0.2558], ["Ga", 0.5, 0.5, 0.2558], ["In", 0.75, 0.75, 0.2558], ["P", 0.1144, 0.375, 0.2132], ["P", 0.3856, 0.125, 0.2132], ["P", 0.1144, 0.875, 0.2132], ["P", 0.3856, 0.625, 0.2132], ["P", 0.6144, 0.375, 0.2132], ["P", 0.8856, 0.125, 0.2132], ["P", 0.6144, 0.875, 0.2132], ["P", 0.8856, 0.625, 0.2132], ["Ga", 0.0, 0.25, 0.1706], ["In", 0.25, 0.0, 0.1706], ["Ga", 0.0, 0.75, 0.1706], ["In", 0.25, 0.5, 0.1706], ["Ga", 0.5, 0.25, 0.1706], ["In", 0.75, 0.0, 0.1706], ["Ga", 0.5, 0.75, 0.1706], ["In", 0.75, 0.5, 0.1706], ["P", 0.1144, 0.125, 0.1279], ["P", 0.3856, 0.375, 0.1279], ["P", 0.1144, 0.625, 0.1279], ["P", 0.3856, 0.875, 0.1279], ["P", 0.6144, 0.125, 0.1279], ["P", 0.8856, 0.375, 0.1279], ["P", 0.6144, 0.625, 0.1279], ["P", 0.8856, 0.875, 0.1279], ["Ga", 0.994, 0.0034, 0.0853], ["In", 0.2476, 0.2501, 0.0835], ["Ga", 0.0024, 0.4942, 0.088], ["In", 0.2463, 0.7552, 0.0878], ["Ga", 0.5028, 0.9994, 0.0827], ["In", 0.7512, 0.2466, 0.0846], ["Ga", 0.4954, 0.5059, 0.088], ["In", 0.7402, 0.7598, 0.0825], ["P", 0.1069, 0.3775, 0.0404], ["P", 0.3798, 0.1176, 0.0407], ["P", 0.1229, 0.8904, 0.047], ["P", 0.3757, 0.6233, 0.0473], ["P", 0.6106, 0.3831, 0.0454], ["P", 0.8674, 0.1103, 0.039], ["P", 0.6081, 0.8823, 0.0322], ["P", 0.8859, 0.6156, 0.0492], ["Ga", 0.0039, 0.2287, 0.0049], ["In", 0.2432, 0.0013, 0.9913], ["Ga", 0.0121, 0.7448, 0.0165], ["In", 0.2389, 0.5156, 0.0004], ["Ga", 0.4778, 0.269, 0.0083], ["In", 0.7604, 0.9907, 0.979], ["Ga", 0.4557, 0.7605, 0.0016], ["In", 0.7333, 0.5194, 0.0055], ["O", 0.9069, 0.3971, 0.7151], ["O", 0.9294, 0.8365, 0.7371], ["O", 0.1944, 0.8223, 0.4822], ["O", 0.065, 0.18, 0.6183], ["Si", 0.022, 0.9964, 0.8299], ["Si", 0.3294, 0.7626, 0.8668], ["O", 0.7248, 0.0232, 0.8594], ["O", 0.3441, 0.8236, 0.7609], ["Si", 0.0573, 0.2352, 0.8596], ["O", 0.9843, 0.7074, 0.4879], ["O", 0.9313, 0.0118, 0.48], ["O", 0.3052, 0.0602, 0.9362], ["O", 0.9242, 0.905, 0.8454], ["O", 0.7748, 0.2441, 0.8961], ["O", 0.1831, 0.2934, 0.6796], ["Si", 0.1333, 0.6961, 0.4893], ["O", 0.381, 0.0006, 0.7083], ["O", 0.4499, 0.5279, 0.6355], ["Si", 0.7668, 0.6434, 0.8374], ["O", 0.6139, 0.1166, 0.5947], ["O", 0.8962, 0.8269, 0.9868], ["O", 0.1459, 0.0999, 0.4519], ["Si", 0.1207, 0.1731, 0.6634], ["Si", 0.9558, 0.8352, 0.942], ["O", 0.1655, 0.9274, 0.7254], ["Si", 0.9837, 0.5198, 0.7988], ["O", 0.4035, 0.2043, 0.5746], ["Si", 0.884, 0.1217, 0.5102], ["O", 0.3679, 0.8933, 0.8508], ["O", 0.014, 0.1321, 0.6926], ["Si", 0.5144, 0.1536, 0.4832], ["O", 0.6458, 0.9055, 0.56], ["O", 0.1354, 0.1784, 0.8977], ["O", 0.4384, 0.6903, 0.8867], ["O", 0.7453, 0.635, 0.9616], ["O", 0.8589, 0.4621, 0.9298], ["O", 0.5074, 0.4885, 0.7598], ["O", 0.4665, 0.7617, 0.592], ["O", 0.1746, 0.264, 0.5548], ["O", 0.744, 0.6041, 0.8831], ["Zn", 0.3238, 0.962, 0.4954], ["O", 0.7311, 0.848, 0.4845], ["Si", 0.848, 0.3397, 0.7553], ["O", 0.1191, 0.4972, 0.8134], ["Si", 0.506, 0.2007, 0.6091], ["O", 0.8267, 0.7758, 0.5481], ["O", 0.8259, 0.2225, 0.4835], ["O", 0.4493, 0.1504, 0.6505], ["O", 0.902, 0.5604, 0.5406], ["O", 0.6994, 0.5961, 0.7349], ["O", 0.1978, 0.3649, 0.7549], ["O", 0.9791, 0.3365, 0.8799], ["Si", 0.3609, 0.0414, 0.6615], ["O", 0.8123, 0.0105, 0.7083], ["O", 0.6744, 0.5662, 0.811], ["Si", 0.878, 0.3247, 0.9149], ["O", 0.4653, 0.4755, 0.9179], ["O", 0.1682, 0.6434, 0.5328], ["O", 0.667, 0.0683, 0.934], ["Si", 0.6471, 0.5054, 0.7681], ["O", 0.3002, 0.6058, 0.7563], ["O", 0.3033, 0.3929, 0.5991], ["O", 0.4926, 0.667, 0.7125], ["O", 0.2221, 0.6011, 0.6105], ["O", 0.2967, 0.6116, 0.9458], ["O", 0.4972, 0.5183, 0.4735], ["Si", 0.8963, 0.6678, 0.5721], ["Si", 0.6331, 0.7044, 0.7124], ["O", 0.9785, 0.1249, 0.8452], ["O", 0.0315, 0.9883, 0.782], ["Si", 0.2888, 0.9999, 0.8332], ["O", 0.9218, 0.3896, 0.7937], ["O", 0.3552, 0.3741, 0.9819], ["O", 0.0233, 0.7147, 0.5867], ["O", 0.6861, 0.705, 0.6671], ["Si", 0.3418, 0.5277, 0.6026], ["Si", 0.2103, 0.7458, 0.9495], ["O", 0.9792, 0.5807, 0.7545], ["O", 0.1409, 0.2727, 0.824], ["O", 0.3979, 0.5742, 0.5598], ["Si", 0.2608, 0.7219, 0.7805], ["O", 0.8968, 0.5948, 0.6787], ["Zn", 0.9054, 0.8582, 0.4983], ["Si", 0.7845, 0.92, 0.8331], ["Si", 0.6917, 0.806, 0.5294], ["O", 0.5654, 0.1929, 0.8695], ["O", 0.1238, 0.7646, 0.776], ["O", 0.1537, 0.97, 0.8465], ["O", 0.9931, 0.1539, 0.5391], ["O", 0.3508, 0.3707, 0.5214], ["O", 0.5347, 0.2756, 0.9565], ["O", 0.7718, 0.608, 0.475], ["O", 0.2333, 0.8143, 0.5858], ["Si", 0.776, 0.6025, 0.6533], ["O", 0.1242, 0.6639, 0.9826], ["O", 0.5924, 0.7051, 0.5284], ["O", 0.2851, 0.6956, 0.827], ["Si", 0.2101, 0.4056, 0.7085], ["Si", 0.6781, 0.1321, 0.8902], ["O", 0.3837, 0.9386, 0.6293], ["O", 0.5869, 0.1086, 0.4428], ["O", 0.3683, 0.3713, 0.442], ["Si", 0.2798, 0.1544, 0.9031], ["Zn", 0.8679, 0.2863, 0.6267], ["O", 0.3409, 0.3805, 0.8204], ["O", 0.6087, 0.5557, 0.5844], ["O", 0.098, 0.8509, 0.9484], ["Si", 0.5169, 0.6527, 0.5657], ["O", 0.6834, 0.8254, 0.7318], ["O", 0.97, 0.4768, 0.4696], ["Si", 0.1633, 0.6941, 0.579], ["O", 0.6938, 0.4826, 0.6517], ["Si", 0.2094, 0.3844, 0.8035], ["O", 0.8559, 0.2011, 0.7469], ["Si", 0.872, 0.1394, 0.7025], ["Si", 0.8004, 0.906, 0.7408], ["Si", 0.4127, 0.5569, 0.7313], ["O", 0.5152, 0.6668, 0.9622], ["O", 0.3424, 0.4624, 0.7025], ["O", 0.7909, 0.0677, 0.5427], ["O", 0.2995, 0.0285, 0.7854], ["O", 0.9323, 0.2517, 0.9531], ["Si", 0.9752, 0.5217, 0.7105], ["O", 0.8043, 0.2076, 0.6671], ["Zn", 0.4422, 0.2752, 0.8462], ["Si", 0.6551, 0.0463, 0.5551], ["O", 0.7123, 0.3804, 0.7624], ["Si", 0.3681, 0.868, 0.5869], ["O", 0.3968, 0.9021, 0.4454], ["O", 0.9055, 0.9647, 0.9287], ["O", 0.3423, 0.2841, 0.9073], ["Si", 0.5779, 0.4713, 0.6225], ["O", 0.1619, 0.6175, 0.4492], ["O", 0.5715, 0.0831, 0.519], ["O", 0.7377, 0.7835, 0.8349], ["Si", 0.8223, 0.604, 0.9231], ["O", 0.1096, 0.5023, 0.6959], ["O", 0.3827, 0.9423, 0.5472], ["O", 0.3753, 0.1312, 0.4791], ["O", 0.9228, 0.7103, 0.9189], ["Si", 0.0589, 0.8755, 0.7535], ["O", 0.3119, 0.8227, 0.9767], ["O", 0.5619, 0.3321, 0.6142], ["O", 0.8179, 0.6336, 0.6091], ["Si", 0.308, 0.3036, 0.5616], ["Si", 0.4276, 0.3533, 0.9392], ["O", 0.2245, 0.0785, 0.6592], ["O", 0.545, 0.2934, 0.4877], ["Si", 0.8985, 0.577, 0.4923], ["O", 0.9029, 0.6054, 0.8266], ["O", 0.7796, 0.9561, 0.7858], ["Si", 0.0453, 0.2395, 0.5737], ["Zn", 0.0153, 0.0916, 0.9348], ["O", 0.103, 0.1189, 0.983], ["O", 0.2279, 0.7667, 0.9003], ["Si", 0.4339, 0.6125, 0.9276], ["Si", 0.2983, 0.9491, 0.7438], ["O", 0.3249, 0.1196, 0.8574], ["Si", 0.4398, 0.3927, 0.4849], ["O", 0.9503, 0.3414, 0.5842]]}, "definitions": "The barrier for holes is the channel's valence edge less the insulator's, and that for electrons is the insulator's conduction edge less the channel's. By our own rule, the glass's valence edge passes over one filled level for every 20 anions, which in oxides usually puts it 0.2 to 0.7 eV under the highest, and with nitrogen can put it further. Its conduction edge passes over up to as many empty levels that are spread over fewer than ten atoms.", "run_times": ["r²SCAN and HSE06 on the channel's crystal in our DFT code (8 atoms): 85 s on 16 vCPUs (Intel Xeon).", "melt, quench and vibrations of the glass with PET-MAD, 6 runs (116 atoms): 1,247 to 2,965 s each on 4 vCPUs (AMD EPYC, Intel Xeon).", "r²SCAN relaxation of the glass in our DFT code, 6 runs (116 atoms): 167 to 259 s each on 16 vCPUs (AMD EPYC, Intel Xeon).", "levels of the glass in our DFT code, once with HSE06 and twice with dielectric-dependent PBE0, 6 runs (116 atoms): 216 to 389 s each on 16 vCPUs (AMD EPYC, Intel Xeon).", "melt and quench of the insulator on the channel with PET-MAD, 10 runs (248 atoms): 866 to 2,378 s each on 16 vCPUs (AMD EPYC, Intel Xeon).", "r²SCAN relaxation of the stack in our DFT code, 10 runs (248 atoms): 156 to 440 s each on 16 vCPUs (AMD EPYC, Intel Xeon)."]}